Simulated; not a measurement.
{"material": "amorphous SiO₂/largely crystalline HfO₂ with an oxide layer of 50% Ag and 50% Mg", "family": "dipole layers between amorphous silica and largely crystalline hafnia", "design": {"dopant": "Mg", "codopant": "Ag", "share": 50}, "added_cations_1e14_per_cm2": {"Ag": 3.63, "Mg": 3.63}, "method": "Learned potentials made this structure. NEP89 quenched the two films, and PET-MAD relaxed them, and then, with every mass set to 25 u, melted the middle of the stack at 5000 K, held it at 3200 K for 4.5 ps, cooled it to 1400 K in 9 ps and then to 100 K, and relaxed it. r²SCAN at 500 eV (PAW, Γ point, dipole correction) then relaxed it for up to 12 steps, towards 0.12 eV/Å. Atoms tagged 0 stayed where the potentials put them, and those tagged 2 moved as one body. The undoped stacks' and crystalline oxides' values were calculated beforehand in the DFT code, with the same PAW files. A threshold shift is the vacuum step of a blank, which is the same stack with a layer of HfO₂, less this stack's.", "check_against_measurements": "This method missed its check: for six elements, differences between mean shifts were 0.32 V off, where 0.25 was allowed and predicting no change gives 0.44. That supports a large change's direction, and not its size. The other quantities are unchecked. No measured shift was compared for Ag.", "limits": "There is no silicon channel, gate metal or fixed charge, and the layer was put at the interface by hand. The potentials have no explicit long-range electrostatics. PET-MAD's energies favour large dipoles more than r²SCAN's do, so it probably exaggerates differences between layers. The slab's free faces can set its gap. The melt's height is fixed by an assumed volume for each oxide, which the added thickness mostly repeats.", "note": "This is one small glass. Its step scatters from glass to glass by 0.6 to 1.2 V, depending on the layer, so only the mean of many is a prediction. A state's shares are as the DFT code divides it among the atoms, and another division would give other shares.", "zero_of_the_shifts": "The blank only adds HfO₂ to HfO₂, which should shift nothing, yet its vacuum step lies 0.26 ± 0.05 V from that of the stack with no layer, for an unknown cause. So the zero of these shifts is unsure by about that much, and those from the blank were mostly more negative than the measured ones.", "threshold_shift_of_all_cells_V": {"mean": -0.776, "standard_error": 0.081, "cells": 123, "mean_from_the_stack_with_no_layer": -0.506}, "r2SCAN": {"vacuum_step_hafnia_less_silica_eV": -0.972, "slab_gap_eV": 2.891, "highest_filled_state_shares": {"O": 0.4, "Si": 0.02, "Hf": 0.0, "Ag": 0.57, "Mg": 0.01}, "lowest_empty_state_shares": {"O": 0.46, "Si": 0.02, "Hf": 0.16, "Ag": 0.32, "Mg": 0.04}, "threshold_shift_V": -0.705, "largest_force_left_eV_per_angstrom": 0.112, "dopants": {"Ag": {"effective_coordination_number": 2.95, "oxygen_bond_angstrom": 2.276, "share_of_its_oxygens_on_Si": 0.58, "share_of_its_oxygens_on_Hf": 0.5}, "Mg": {"effective_coordination_number": 3.71, "oxygen_bond_angstrom": 2.009, "share_of_its_oxygens_on_Si": 0.73, "share_of_its_oxygens_on_Hf": 0.53}}, "Si_O_Si_bridges": 40, "oxygens_on_one_Si": 16, "O_O_bonds": 0}, "structure_from_the_learned_potentials": {"cell_angstrom": [10.5, 10.5, 28.0], "elements": "O O O O Si O O Si Si Si O O Si O O O O Si Si O O O O O Si Si O Si O O O O O Si Si Si O Si Si Si Si O O O O O O Si O O O O O O O O O O Si Si Si O O Si O O Si O O O Si O O O Hf O O Hf O O O Hf O O Hf O Hf Hf O O O O Hf Hf Hf O O O Hf Hf O O O O O O O Hf Hf Hf Hf O O Hf Hf O O O O Hf O O Hf Hf O Hf O Hf O O O Hf O O O O O O Hf O O O O O Ag Mg O O Ag O Ag Ag O Mg Mg O Mg O", "tags": "01001011111001110110111010011010100000000111001001101010000100000110111021211212122221222112111221122222221111111222111112112112121212122222121111111111111111", "positions_angstrom": [[6.782, 2.084, 7.409], [8.63, 8.946, 10.515], [2.41, 1.189, 8.206], [6.141, 0.869, 5.169], [8.47, 4.878, 14.255], [6.708, 7.78, 6.438], [2.591, 6.468, 11.189], [0.122, 0.961, 11.366], [10.256, 5.054, 9.691], [7.326, 8.554, 11.468], [5.493, 0.935, 12.411], [4.824, 8.987, 5.29], [7.979, 6.825, 6.856], [4.525, 3.306, 13.857], [4.928, 6.111, 9.689], [1.048, 4.461, 10.395], [10.348, 5.186, 8.091], [2.492, 0.429, 9.636], [8.644, 7.471, 9.794], [9.706, 1.882, 7.811], [1.525, 1.261, 10.616], [1.708, 8.249, 14.696], [9.915, 6.571, 10.201], [5.014, 4.557, 7.606], [5.36, 0.294, 10.991], [10.426, 5.354, 6.476], [1.465, 5.712, 6.024], [8.903, 3.431, 11.753], [2.072, 9.375, 9.293], [2.702, 5.34, 8.301], [9.094, 4.047, 10.241], [10.083, 3.88, 5.919], [10.011, 2.254, 12.179], [9.359, 0.531, 8.646], [7.016, 2.098, 5.796], [4.957, 0.007, 5.897], [5.346, 5.989, 5.347], [6.513, 0.741, 8.266], [1.21, 9.049, 7.929], [5.143, 7.518, 5.957], [9.977, 2.309, 6.265], [7.348, 7.022, 10.771], [9.665, 8.572, 14.902], [9.255, 4.583, 12.869], [9.336, 6.486, 5.98], [7.905, 10.429, 8.284], [3.847, 0.203, 10.438], [2.366, 6.455, 7.174], [0.948, 1.643, 5.93], [5.875, 9.18, 10.973], [6.136, 1.078, 9.789], [7.331, 5.355, 7.045], [7.696, 6.264, 14.259], [8.602, 1.874, 5.456], [3.595, 3.999, 10.196], [1.222, 7.476, 7.72], [6.362, 3.542, 5.396], [3.753, 7.246, 6.82], [2.174, 0.802, 6.61], [2.447, 4.882, 11.077], [5.979, 4.816, 6.326], [10.334, 9.829, 8.205], [5.356, 10.391, 7.495], [4.13, 4.898, 8.922], [1.809, 9.721, 6.582], [9.712, 4.925, 15.368], [3.35, 4.364, 13.891], [3.577, 0.885, 5.79], [9.503, 0.856, 10.201], [2.42, 4.264, 12.58], [0.504, 8.436, 15.769], [8.545, 7.534, 8.175], [7.66, 5.478, 21.004], [7.242, 1.304, 17.639], [2.408, 6.597, 21.301], [1.479, 1.964, 16.917], [8.141, 4.132, 17.556], [9.41, 1.346, 21.302], [9.279, 9.256, 18.661], [7.658, 8.004, 20.812], [7.462, 3.688, 14.689], [4.158, 4.013, 22.401], [4.15, 2.757, 20.818], [5.909, 7.97, 22.764], [2.408, 1.348, 21.302], [5.205, 4.008, 16.956], [5.91, 6.596, 21.296], [4.158, 9.263, 22.399], [2.411, 5.163, 22.831], [0.404, 7.213, 16.887], [6.237, 1.433, 15.226], [0.656, 8.004, 20.815], [7.446, 8.156, 18.547], [0.527, 3.346, 15.771], [3.839, 8.002, 14.777], [5.912, 5.162, 22.825], [0.657, 2.754, 20.82], [2.551, 9.255, 18.582], [0.769, 2.643, 18.785], [5.91, 1.346, 21.301], [9.41, 2.718, 22.773], [2.406, 7.97, 22.77], [5.909, 10.41, 22.827], [2.41, 10.412, 22.829], [4.158, 0.231, 21.009], [7.658, 2.754, 20.817], [7.564, 8.769, 13.012], [5.748, 10.447, 16.458], [6.828, 3.008, 16.534], [2.705, 0.39, 17.403], [4.114, 7.784, 18.642], [2.304, 6.832, 19.19], [7.88, 7.031, 16.921], [0.659, 9.259, 22.4], [7.66, 9.258, 22.398], [9.41, 10.409, 22.829], [0.468, 4.256, 17.566], [3.854, 7.108, 16.779], [5.903, 6.832, 19.178], [9.014, 0.432, 17.364], [9.532, 6.679, 19.13], [7.66, 0.229, 21.01], [9.302, 5.654, 17.396], [7.678, 8.11, 14.928], [9.408, 7.967, 22.767], [0.698, 8.206, 18.704], [7.719, 9.574, 16.528], [7.661, 4.012, 22.397], [5.701, 9.155, 18.202], [9.408, 5.161, 22.827], [3.632, 9.927, 15.801], [0.66, 4.011, 22.404], [4.496, 1.1, 17.563], [5.908, 2.722, 22.769], [5.73, 8.656, 15.146], [0.66, 0.228, 21.009], [0.661, 5.476, 21.011], [2.408, 2.721, 22.774], [9.411, 6.595, 21.298], [4.15, 8.006, 20.815], [9.724, 1.496, 18.992], [4.158, 5.48, 21.01], [0.666, 9.721, 16.821], [7.366, 3.051, 11.9], [9.925, 0.5, 14.228], [3.919, 5.236, 16.3], [3.868, 5.873, 14.375], [9.583, 1.837, 15.917], [4.667, 3.369, 18.868], [0.419, 10.214, 12.364], [6.319, 4.692, 10.794], [3.924, 0.918, 14.057], [2.304, 1.49, 19.216], [6.246, 2.464, 13.421], [1.671, 8.69, 12.704], [3.62, 8.431, 12.83], [4.219, 7.474, 11.044], [2.318, 4.043, 15.179]]}, "structure_after_r2SCAN": {"cell_angstrom": [10.5, 10.5, 28.0], "elements": "O O O O Si O O Si Si Si O O Si O O O O Si Si O O O O O Si Si O Si O O O O O Si Si Si O Si Si Si Si O O O O O O Si O O O O O O O O O O Si Si Si O O Si O O Si O O O Si O O O Hf O O Hf O O O Hf O O Hf O Hf Hf O O O O Hf Hf Hf O O O Hf Hf O O O O O O O Hf Hf Hf Hf O O Hf Hf O O O O Hf O O Hf Hf O Hf O Hf O O O Hf O O O O O O Hf O O O O O Ag Mg O O Ag O Ag Ag O Mg Mg O Mg O", "tags": "01001011111001110110111010011010100000000111001001101010000100000110111021211212122221222112111221122222221111111222111112112112121212122222121111111111111111", "positions_angstrom": [[6.782, 2.084, 7.409], [8.669, 8.893, 10.503], [2.41, 1.189, 8.206], [6.141, 0.869, 5.169], [8.505, 4.747, 14.154], [6.708, 7.78, 6.438], [2.549, 6.461, 11.161], [0.152, 0.881, 11.352], [10.244, 4.987, 9.675], [7.335, 8.513, 11.411], [5.531, 0.809, 12.405], [4.824, 8.987, 5.29], [7.979, 6.825, 6.856], [4.539, 3.183, 13.686], [4.943, 6.085, 9.692], [1.047, 4.409, 10.36], [10.348, 5.186, 8.091], [2.507, 0.416, 9.63], [8.654, 7.422, 9.787], [9.706, 1.882, 7.811], [1.538, 1.247, 10.604], [1.773, 8.069, 14.56], [9.89, 6.489, 10.214], [5.014, 4.557, 7.606], [5.376, 0.247, 10.96], [10.426, 5.354, 6.476], [1.465, 5.712, 6.024], [8.926, 3.316, 11.683], [2.077, 9.366, 9.287], [2.702, 5.34, 8.301], [9.111, 3.926, 10.166], [10.083, 3.88, 5.919], [10.036, 2.164, 12.177], [9.359, 0.531, 8.646], [7.016, 2.098, 5.796], [4.957, 0.007, 5.897], [5.346, 5.989, 5.347], [6.513, 0.741, 8.266], [1.21, 9.049, 7.929], [5.143, 7.518, 5.957], [9.977, 2.309, 6.265], [7.337, 6.98, 10.725], [9.728, 8.376, 14.763], [9.265, 4.508, 12.748], [9.336, 6.486, 5.98], [7.905, 10.429, 8.284], [3.861, 0.176, 10.416], [2.366, 6.455, 7.174], [0.948, 1.643, 5.93], [5.908, 9.149, 10.877], [6.13, 1.084, 9.781], [7.331, 5.355, 7.045], [7.704, 6.119, 14.156], [8.602, 1.874, 5.456], [3.594, 3.999, 10.187], [1.222, 7.476, 7.72], [6.362, 3.542, 5.396], [3.753, 7.246, 6.82], [2.174, 0.802, 6.61], [2.425, 4.864, 11.047], [5.979, 4.816, 6.326], [10.334, 9.829, 8.205], [5.356, 10.391, 7.495], [4.13, 4.898, 8.922], [1.809, 9.721, 6.582], [9.763, 4.772, 15.246], [3.392, 4.268, 13.792], [3.577, 0.885, 5.79], [9.509, 0.823, 10.204], [2.388, 4.231, 12.537], [0.568, 8.253, 15.631], [8.545, 7.534, 8.175], [7.742, 5.275, 20.859], [7.32, 1.143, 17.51], [2.49, 6.394, 21.156], [1.587, 1.829, 16.774], [8.182, 3.978, 17.447], [9.492, 1.142, 21.157], [9.37, 9.079, 18.531], [7.74, 7.801, 20.667], [7.52, 3.54, 14.596], [4.24, 3.81, 22.256], [4.232, 2.554, 20.673], [5.991, 7.767, 22.619], [2.49, 1.145, 21.157], [5.234, 3.858, 16.816], [5.992, 6.393, 21.151], [4.24, 9.059, 22.254], [2.493, 4.96, 22.686], [0.486, 7.038, 16.755], [6.258, 1.3, 15.135], [0.738, 7.8, 20.67], [7.531, 7.978, 18.426], [0.603, 3.197, 15.649], [3.909, 7.878, 14.665], [5.994, 4.958, 22.679], [0.739, 2.551, 20.675], [2.622, 9.073, 18.429], [0.852, 2.469, 18.652], [5.992, 1.143, 21.156], [9.492, 2.515, 22.627], [2.488, 7.767, 22.625], [5.991, 10.207, 22.682], [2.492, 10.209, 22.683], [4.24, 0.028, 20.864], [7.74, 2.551, 20.672], [7.567, 8.702, 12.954], [5.823, 10.289, 16.354], [6.866, 2.856, 16.437], [2.774, 0.231, 17.27], [4.201, 7.618, 18.509], [2.394, 6.638, 19.046], [7.96, 6.869, 16.792], [0.741, 9.056, 22.254], [7.742, 9.055, 22.252], [9.492, 10.206, 22.684], [0.505, 4.074, 17.439], [3.914, 6.972, 16.647], [5.987, 6.651, 19.032], [9.093, 0.262, 17.246], [9.598, 6.489, 18.999], [7.742, 0.026, 20.865], [9.359, 5.479, 17.272], [7.732, 7.957, 14.836], [9.49, 7.764, 22.622], [0.791, 8.021, 18.57], [7.799, 9.412, 16.416], [7.743, 3.809, 22.252], [5.784, 8.982, 18.086], [9.49, 4.958, 22.681], [3.688, 9.793, 15.66], [0.742, 3.807, 22.258], [4.57, 0.905, 17.482], [5.99, 2.518, 22.624], [5.794, 8.508, 15.073], [0.742, 0.024, 20.864], [0.743, 5.273, 20.865], [2.49, 2.518, 22.629], [9.493, 6.392, 21.152], [4.232, 7.803, 20.67], [9.815, 1.32, 18.855], [4.24, 5.277, 20.864], [0.727, 9.554, 16.66], [7.386, 2.939, 11.824], [10.072, 0.292, 14.18], [3.924, 5.095, 16.19], [3.953, 5.757, 14.248], [9.686, 1.672, 15.807], [4.678, 3.193, 18.714], [0.493, 10.083, 12.276], [6.337, 4.639, 10.809], [3.862, 0.912, 14.013], [2.366, 1.29, 19.079], [6.29, 2.339, 13.354], [1.722, 8.451, 12.543], [3.704, 8.335, 12.73], [4.241, 7.424, 10.997], [2.403, 3.944, 15.109]]}, "run_times": ["melt and quench of 2 cells with the learned potential PET-MAD, 64 runs (158 atoms): 2,712 to 5,168 s each on 4 vCPUs (AMD EPYC, Intel Xeon).", "r²SCAN relaxation, 124 runs (158 atoms): 103 to 993 s each on 16 vCPUs (AMD EPYC, Intel Xeon).", "HSE06 single point, 3 runs (158 atoms): 887 to 1,082 s each on 16 vCPUs (Intel Xeon)."]}